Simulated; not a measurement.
{"formula": "Co2FePaO6", "space_group": "R3", "property": "refractive index and optical absorption", "method": {"name": "r²SCAN+U by independent particles, moved to HSE06's gap, without excitons, local fields, phonons or spin–orbit coupling", "program": "dft", "known_error": "We have no test on magnets, and in our tests on 54 other crystals with direct gaps over 1.2 eV, it missed the refractive index measured below the gap by 3% on average."}, "notes": ["In a magnet one shift for all transitions is crude, and those within an ion's own shell, which colour many such crystals, are missing. If p, d or f levels of Pa form a band edge, spin–orbit coupling mixes them, which can brighten a weak or forbidden transition, though not one that parity forbids. r²SCAN+U misplaces the f levels of Pa, so the transitions from or to them are unreliable.", "Spin–orbit coupling, which is left out, narrows the band gap by an estimated 0.09 eV, and may move the onsets by as much.", "The onsets share the error of HSE06's gap. In our tests on 44 magnetic insulators of 3d metals, HSE06 missed the measured gap, mostly an edge of absorption, by 0.7 eV on average, and was usually too wide.", "Coordinates of k are in the reciprocal axes of the conventional cell.", "The remaining notes are on the crystal's structure and ground state.", "Few compounds of Pa have been made, so a missing competing phase is likelier than usual.", "In our tests on oxides, the gap in r²SCAN with a U missed measured ones by 0.5 eV on average, and was about as often too wide as too narrow.", "r²SCAN+U can choose the wrong magnetic order, or give one to a crystal that really has none."], "values": {"refractive_index_at_long_wavelengths": 2.22, "electronic_permittivity": 4.93, "refractive_index_at_589_nm": 2.32, "refractive_index_at_589_nm_by_polarisation": {"across c": 2.33, "along c": 2.3}, "birefringence_at_long_wavelengths": 0.034, "birefringence_at_589_nm": 0.036, "abbe_number": 14, "onset_of_direct_absorption_at_1_per_μm_eV": 3.04, "onset_above_band_gap_eV": 0.01, "onset_of_direct_absorption_at_10_per_μm_eV": 3.76, "direct_absorption_at_589_nm_per_μm": 0, "efficiency_of_an_ideal_solar_cell_0.5_μm_thick_by_direct_absorption_percent": 4.0}, "structure": {"cell": {"a": 5.313, "c": 14.295}, "sites": [["Co", "3a", 0, 0, 0], ["Co", "3a", 0, 0, 0.5029], ["Fe", "3a", 0, 0, 0.7121], ["Pa", "3a", 0, 0, 0.213], ["O", "9b", 0.0363, 0.3797, 0.2799], ["O", "9b", 0.0261, 0.6789, 0.7765]], "relaxed_in": "r²SCAN+U (U = 2.3 eV on Co and 2.5 eV on Fe)", "starting_structure": "a calculated one from the Alexandria database"}, "ground_state": {"method": "r²SCAN+U", "program": "dft", "energy_above_hull_meV_per_atom": 70, "magnetic_order": "ferrimagnetic"}, "notes_on_the_results": {"notes": ["Every transition is moved up by 0.80 eV, which makes the least direct gap 3.04 eV, as in HSE06. That is also its band gap, to within 0.02 eV.", "The transition across r²SCAN+U's least direct gap, at a point near k = (0.49, −0.42, 0.76), is weak: its Kane energy 2|p|²/m is 0.05 eV, as a mean over polarisations (0.05 across c and 0.06 along c). The first transition at that point whose mean Kane energy is 1 eV or more lies 2.32 eV higher.", "Up to 10 eV, the mean ε₂, smoothed, has peaks of 1.1 at 3.3 eV, 3.7 at 4.6 eV, 4.7 at 5.4 eV and 4.8 at 7.0 eV.", "Sunlight (AM1.5G) offers 1.7 mA/cm² above the band gap of 3.03 eV, of which a film 500 nm thick on a mirror, with no reflection at its front, absorbs 1.6. With only the radiative loss of a perfect absorber with that gap, a film's efficiency would be 4.0%."]}, "run_times": {"this_property": ["HSE06 single point with band energies, 2 runs (10 atoms, 4×4×4 k-mesh, bands at 4 k-points, spin-polarised): 71 to 80 s each on 16 vCPUs.", "PBEsol+U single point, 8 runs (10 atoms, 25 k-points, spin-polarised): 4 to 44 s each on 4 vCPUs (AMD EPYC), summing to 3.3 min.", "PBEsol+U search for the lowest filling of the orbitals (10 atoms, 25 k-points, spin-polarised, light settings): 15 s on 4 vCPUs (AMD EPYC).", "r²SCAN+U single point with independent-particle optics, 2 runs (10 atoms, 392 k-points, spin-polarised): 20 s (1 k-point for the optics, 42 empty bands) and 4.4 min (55 empty bands) on 16 vCPUs (AMD EPYC).", "Together these used 2.2 vCPU-hours."]}}